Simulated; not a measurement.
{"formula": "MgCoTeO6", "space_group": "P312", "property": "orbital make-up of the electronic states", "method": {"name": "r²SCAN+U (U = 2.3 eV on Co), with Löwdin's projections of the states", "program": "our DFT code", "known_error": "In our tests on eleven compounds of Cr to Ni, VASP's U, which acts on other orbitals than our DFT code's, gave the d states 1 to 9 points more of the valence edge, in one made the lowest empty state another band's, and moved the d states' centre up by up to 0.4 eV and the anion's p down by up to 0.6 in the five where those were compared, while another choice of orbitals often changes a share by 10 to 60% of itself."}, "notes": ["Our DFT code projects the states on free atoms' orbitals, made orthogonal by Löwdin's method, and our own script averages over energy, so counts and shares are approximate.", "A shell's centre is the mean energy of the middle 80% of its filled states, over all its element's atoms, and its marks are the means around their 10% and 90% points. Its count includes its share of the bonds, so a formally empty shell has one too.", "What a shell has below the lowest energy that is counted, as in the 2s bands of N, O and F, is left out, so its count can be short.", "Energies are from the valence-band top, and states are counted down to −12 eV, or −17 for Te 5s. A shell may have gaps between its marks, so its centre is a mean and needn't be a level. Weight in a distant band can pull a mark far out, and the centre too.", "The U lowers the filled states of the shell that it acts on and raises the empty ones, so these figures depend on its size.", "The shares of the highest filled and the lowest empty state are means over any states that are degenerate with them. Those within 0.3 eV can differ, since a flatter band nearby can outweigh that state.", "The rest of the states lies in shells that aren't named, such as most elements' outer s, or in no orbital, as between the atoms. Most metals' empty p shells aren't projected on, so their neighbours' counts and shares take in part of that weight.", "These states are calculated without spin–orbit coupling, which would split Te 5p.", "The remaining notes are on the crystal's structure and ground state.", "In our tests on oxides, the gap in r²SCAN with a U missed measured ones by 0.5 eV on average, and was about as often too wide as too narrow.", "r²SCAN+U can choose the wrong magnetic order, or give one to a crystal that really has none."], "caution": "The crystal's structure or ground state is in some doubt; see the notes after the results.", "structure": {"cell": {"a": 4.928, "c": 4.519}, "sites": [["Mg", "1a", 0, 0, 0], ["Co", "1d", "1/3", "2/3", 0.5], ["Te", "1f", "2/3", "1/3", 0.5], ["O", "6l", 0.0077, 0.3581, 0.7282]], "relaxed_in": "r²SCAN+U (U = 2.3 eV on Co)", "starting_structure": "a guess, made by putting other elements into a structure that a learned potential had relaxed, and scaling its cell"}, "values": {"filled_shells": {"Co 3d": {"electrons_per_atom": 6.9, "centre_eV": -3.64, "lower_mark_eV": -6.0, "upper_mark_eV": -1.0}, "Te 5s": {"electrons_per_atom": 0.7, "centre_eV": -9.47, "lower_mark_eV": -9.7, "upper_mark_eV": -7.2}, "Te 5p": {"electrons_per_atom": 1.2, "centre_eV": -5.51, "lower_mark_eV": -6.4, "upper_mark_eV": -2.8}, "O 2p": {"electrons_per_atom": 5.0, "centre_eV": -2.78, "lower_mark_eV": -5.9, "upper_mark_eV": -0.6}}, "shares_within_0.3_eV_of_the_valence_band_top_percent": {"O 2p": 85, "Co 3d": 13, "the rest": 1}, "shares_within_0.3_eV_of_the_conduction_band_bottom_percent": {"Co 3d": 77, "O 2p": 20, "Te 5s": 1, "the rest": 1}, "shares_of_the_highest_filled_state_percent": {"O 2p": 82, "Co 3d": 17, "the rest": 1}, "shares_of_the_lowest_empty_state_percent": {"Co 3d": 81, "O 2p": 15, "Te 5s": 2, "the rest": 2}}, "ground_state": {"method": "r²SCAN+U", "program": "our DFT code", "energy_above_hull_meV_per_atom": 48, "magnetic_order": "antiferromagnetic"}, "notes_on_the_results": {"notes": ["The remaining notes are on the crystal's structure and ground state.", "The electrons with a U may settle in several states, and this is the lowest that a search found in this cell."]}, "run_times": {"this_property": ["Our DFT code, r²SCAN+U single point with density of states (18 atoms, 96 k-points, 1,053-point k-mesh for the density of states, spin-polarised): 75 s on 16 vCPUs (AMD EPYC)."]}}